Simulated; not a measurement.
{"material": "amorphous Ge₂₉Sn₁₂Si₉Te₅₀", "nominal_atomic_percent": {"Ge": 29.0, "Si": 9.0, "Sn": 12.0, "Te": 50.0}, "how_its_cells_were_made": "A learned potential (a NEP) cooled 6 melts of about 100 atoms (starting temperature 1200 K) at 0.7 K/ps, under 0.3 GPa, and another, PET-MAD, annealed them. VASP, in r²SCAN+rVV10 without spin, then relaxed each glass's atoms and volume at 0 K. The melts were cooled under a load, which was chosen to bring six trial glasses near their measured densities. So fast a quench leaves more disorder than a real glass has, and the composition may really crystallise or unmix.", "cell": "Number 3 of 6. One cell's values scatter about the glass's.", "atoms_in_the_cell": {"Ge": 29, "Si": 9, "Sn": 12, "Te": 50}, "structure": {"method": "A learned potential's quench, last relaxed in r²SCAN+rVV10 by our DFT code.", "cubic_cell_side_angstrom": 14.657, "positions_angstrom": {"Ge": [[1.24, 7.48, 13.36], [4.8, 11.28, 7.13], [11.23, 3.54, 8.82], [0.53, 6.74, 9.68], [4.37, 8.31, 9.78], [14.25, 7.95, 2.55], [1.41, 11.47, 6.03], [11.2, 14.46, 9.71], [5.46, 10.48, 4.19], [4.55, 14.62, 12.59], [7.99, 10.68, 4.52], [9.22, 6.03, 12.83], [3.53, 4.49, 11.0], [5.47, 4.41, 12.55], [5.2, 12.98, 3.62], [8.43, 1.41, 6.73], [3.94, 3.7, 3.79], [5.47, 2.05, 13.55], [12.05, 11.81, 3.38], [11.51, 3.82, 6.28], [3.38, 8.08, 4.63], [7.49, 7.38, 14.02], [5.1, 6.54, 13.97], [3.11, 2.28, 9.94], [7.57, 9.96, 10.08], [9.12, 12.97, 4.53], [2.9, 6.24, 9.36], [1.19, 6.89, 4.15], [7.69, 13.29, 13.4]], "Si": [[13.17, 13.36, 7.08], [2.46, 5.13, 7.27], [2.15, 14.59, 12.77], [7.51, 8.06, 1.69], [10.69, 11.36, 11.36], [10.15, 10.51, 13.44], [11.4, 3.26, 14.5], [0.46, 5.66, 6.08], [3.02, 0.77, 1.72]], "Sn": [[14.29, 3.05, 12.26], [11.71, 6.77, 1.75], [12.55, 14.23, 13.93], [8.46, 1.51, 1.8], [11.21, 9.84, 7.24], [4.74, 0.39, 5.36], [3.93, 7.41, 1.76], [11.94, 6.88, 11.69], [8.07, 6.42, 6.94], [1.03, 11.67, 3.14], [4.57, 11.75, 12.98], [8.65, 3.96, 3.84]], "Te": [[13.28, 4.99, 14.59], [10.75, 12.76, 7.49], [2.8, 9.31, 7.0], [7.28, 13.67, 6.52], [5.65, 9.85, 1.56], [1.68, 12.12, 12.87], [10.48, 1.6, 5.12], [13.87, 3.67, 5.11], [11.34, 2.14, 12.23], [13.53, 11.96, 1.12], [7.73, 4.4, 11.29], [5.0, 11.23, 9.93], [7.49, 13.36, 2.35], [11.84, 8.78, 14.1], [7.71, 9.82, 12.99], [8.61, 12.79, 10.77], [6.57, 6.13, 3.03], [4.42, 5.91, 5.8], [5.13, 0.67, 10.12], [13.64, 13.73, 4.62], [13.97, 7.43, 7.44], [9.09, 1.78, 9.18], [1.6, 9.25, 1.22], [1.99, 4.81, 13.03], [10.59, 9.19, 10.07], [3.09, 13.4, 7.13], [10.06, 5.9, 9.05], [13.61, 9.75, 4.4], [8.24, 9.56, 6.94], [2.1, 5.12, 2.4], [0.99, 0.8, 10.68], [9.36, 4.63, 0.46], [14.45, 11.44, 8.15], [3.58, 12.98, 1.48], [2.09, 1.46, 3.93], [11.52, 1.5, 1.65], [14.55, 8.7, 11.22], [1.16, 1.27, 0.09], [2.63, 2.62, 7.4], [10.08, 12.71, 0.06], [3.76, 8.36, 12.52], [13.83, 4.5, 9.8], [10.49, 5.96, 5.05], [13.19, 0.98, 8.14], [6.72, 7.25, 9.9], [6.89, 3.4, 6.17], [8.08, 1.37, 13.45], [5.12, 2.2, 1.52], [12.86, 12.52, 11.32], [9.43, 9.32, 2.72]]}}, "density": {"method": "The volume that VASP's r²SCAN+rVV10 gave after the learned potential's quench.", "known_error": "It was about 4% under the measured density in 32 chalcogenide glasses and films.", "g_per_cm3": 5.36}, "thermal_conductivity": {"method": "Calculated by the harmonic theory of Allen and Feldman, in r²SCAN+rVV10 without spin, by our plane-wave PAW DFT code. That relaxed the cell's atoms again at its volume, to 0.003 eV/Å, and found its force constants by perturbation theory, at 300 eV and Γ. They were interpolated to 4×4×4 wavevectors. The long-ranged forces of the Born charges are left out in this cell, where the filled and empty levels at that k-point, which may be a defect's, lie within 0.5 eV, and the levels there are smeared by 0.05 eV. A mode's diffusivity sums its couplings to the others by the heat flux, and we gave that sum's delta function a Gaussian's standard deviation of 0.32 meV, which is four spacings of the lower half of the modes. The modes have Bose–Einstein statistics, and the structure is frozen at every temperature. Anharmonicity, the long free paths of sound waves, any electrons' heat and a film's interfaces are left out.", "known_error": "It usually reads low, and it failed its check on changes. For about 35 chalcogenide glasses and films at room temperature, it gave a median of about 0.75 of the measured value, and 0.6 to 1.15 for eight in ten. Most bulk selenides read about 0.7, as did Ge₂Sb₂Te₅, the best-measured film, while one laboratory's films and two Te-rich glasses mostly read high. It followed the changes among bulk Ge–Ga–Se glasses, but among like tellurides it did worse than assuming none. Other temperatures are unchecked, and many such glasses soften or crystallise below 600 K.", "at_300_k_w_per_m_k": 0.154, "along_x_y_and_z_at_300_k_w_per_m_k": [0.144, 0.159, 0.158], "by_temperature_w_per_m_k": {"100 K": 0.144, "150 K": 0.15, "200 K": 0.152, "250 K": 0.153, "300 K": 0.154, "400 K": 0.154, "500 K": 0.155, "600 K": 0.155}}, "run_times": ["r²SCAN+rVV10 relaxation, perturbation theory and Allen–Feldman sums in our DFT code (100 atoms): 935 s on 16 vCPUs (AMD EPYC)."]}